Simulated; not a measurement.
{"formula": "SrAlAs", "space_group": "Pnma", "property": "electric field gradients and quadrupole couplings", "method": {"name": "r²SCAN+rVV10", "program": "dft", "known_error": "In our tests on 74 crystals, 83 quadrupole couplings of various elements lay typically 10% from the measured ones, and within 25% four times in five, though small ones can be far off."}, "notes": ["The gradients are for atoms at rest. Vzz is the tensor's principal value of largest size. A coupling is the size of eQVzz/h, for the isotope's tabulated quadrupole moment Q (Stone, IAEA, INDC(NDS)-0833, 2021)."], "caution": "Some of these results are doubtful; see the notes after them.", "values": {"sites": {"Sr": {"Vzz_1e21_V_per_m2": 3.17, "asymmetry": 0.21, "isotope": "87Sr", "quadrupole_coupling_size_MHz": 23.4, "highest_NQR_line_MHz": 3.89}, "Al": {"Vzz_1e21_V_per_m2": 2.64, "asymmetry": 0.47, "isotope": "27Al", "quadrupole_coupling_size_MHz": 9.37, "highest_NQR_line_MHz": 2.71}, "As": {"Vzz_1e21_V_per_m2": 13.8, "asymmetry": 0.23, "Vzz_axis": "at 13° to its shortest bond (to Al)", "isotope": "75As", "quadrupole_coupling_size_MHz": 104, "highest_NQR_line_MHz": 52.3}}}, "structure": {"cell": {"a": 7.415, "b": 4.719, "c": 8.899}, "sites": [["Sr", "4c", 0.1288, 0.25, 0.1647], ["Al", "4c", 0.4915, 0.25, 0.924], ["As", "4c", 0.163, 0.25, 0.8207]], "relaxed_in": "r²SCAN+rVV10", "starting_structure": "a calculated one from the Alexandria database"}, "ground_state": {"method": "r²SCAN+rVV10", "program": "dft", "energy_above_hull_meV_per_atom": 62, "magnetic_order": "none"}, "notes_on_the_results": {"notes": ["By Löwdin's projections, As's p orbital along the axis of Vzz holds 1.13 electrons, and the two across it 1.40 each on average. These counts move charge from anions to cations, so they compare only between sites with like neighbours, and to about 0.03 electron. In our tests such counts followed large changes of a gradient, but not always those of about 10%.", "At Sr and Al, a coarser mesh of k-points may change the gradient by up to a quarter, or by 0.04 × 10²¹ V/m² where it is small.", "The remaining notes are on the crystal's structure and ground state.", "The ground state's bands, in r²SCAN+rVV10, touch or overlap only slightly, and that functional can close a real gap."]}, "run_times": {"this_property": ["r²SCAN+rVV10 single point with electric field gradients, 2 runs (12 atoms): 12 s (280 k-points) and 28 s (600 k-points) on 16 vCPUs (Intel Xeon).", "r²SCAN+rVV10 single point (12 atoms, 280 k-points): 21 s on 16 vCPUs (Intel Xeon).", "Together these used 16 vCPU-minutes."]}}